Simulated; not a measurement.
{"formula": "Sr3PtAg3", "space_group": "C2/m", "property": "plasma frequency and Fermi velocity", "method": {"name": "r²SCAN", "program": "The DFT code and BoltzTraP2 26.3.1", "known_error": "In our tests on 28 metals, its plasma frequencies missed the measured ones by 13% in the median and were mostly too high, most of all in the magnets Fe and FeSn, at 1.7 and 2.6 times the measured."}, "notes": ["BoltzTraP2 interpolated the bands from 3032 irreducible k-points. The sums over the Fermi surface are at 300 K, without spin–orbit coupling. The plasma frequency is Drude's, unscreened. All electrons are taken to have one mean free path λ, which isn't calculated. Correlations that make electrons heavier are left out."], "structure": {"cell": {"a": 11.594, "b": 4.453, "c": 16.584, "beta": 110.45}, "sites": [["Sr", "4i", 0.0814, 0, 0.4061], ["Sr", "4i", 0.1018, 0, 0.9222], ["Sr", "4i", 0.2611, 0, 0.2383], ["Pt", "4i", 0.242, 0, 0.6297], ["Ag", "4i", 0.3847, 0, 0.4428], ["Ag", "4i", 0.393, 0, 0.9227], ["Ag", "4i", 0.4542, 0, 0.7685]], "relaxed_in": "r²SCAN", "starting_structure": "a calculated one from the Alexandria database"}, "values": {"plasma_frequency_eV": 3.28, "rms_fermi_velocity_1e5_m_per_s": 5.31, "resistivity_times_mean_free_path_1e-16_ohm_m2": 26.1, "lowest_plasma_frequency_eV": 2.92, "highest_plasma_frequency_eV": 3.73, "resistivity_times_mean_free_path_along_best_axis_1e-16_ohm_m2": 21.2, "resistivity_times_mean_free_path_along_worst_axis_1e-16_ohm_m2": 34.0}, "ground_state": {"method": "r²SCAN", "program": "dft", "energy_above_hull_meV_per_atom": 58, "magnetic_order": "none"}, "notes_on_the_results": {"notes": ["The plasma frequency is 3.73 eV at 4° from [101], 3.14 along b and 2.92 at 17° from [10−1], with a root mean square of 3.28. On their own k-mesh, these sums have 0.42 states per eV and atom at the Fermi level.", "The resistivity times λ is 21.2 × 10⁻¹⁶ Ω m² at 8° from [101], 26.0 along b and 34.0 at 13° from [10−1], with a harmonic mean of 26.1."]}, "run_times": {"this_property": ["r²SCAN single point with band energies, 13 runs (14 atoms, 120 k-points): from 21 s (bands at 163 k-points) to 1.8 min (bands at 320 k-points) on 16 vCPUs, summing to 11 min.", "BoltzTraP2, band interpolation and Boltzmann transport, 5 runs (14 atoms, 7 bands): from 5 s (64 irreducible k-points) to 56 s (3,032 irreducible k-points) on 4 vCPUs (AMD EPYC), summing to 82 s.", "Together these used 3.1 vCPU-hours."]}}